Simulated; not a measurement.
{"formula": "C12H18N2O2", "space_group": "C2/c", "property": "effective masses", "method": {"name": "r²SCAN+rVV10 without spin–orbit coupling or phonons, as the bare bands' conductivity masses, averaged over each edge's carriers at 300 K", "program": "The DFT code and BoltzTraP2 26.3.1"}, "notes": ["A carrier's mass is the harmonic mean over directions.", "The distance to the next band is the least at one k-point, among the states within 0.1 eV of the edge.", "A density-of-states mass gives the effective density of states at 300 K, and can lie under the conductivity mass where a band isn't parabolic.", "Values are capped at 50 mₑ. A heavier mass is only rough, and the interpolation's noise can make it far too light.", "Coordinates of k are in the reciprocal axes of the conventional cell.", "The remaining notes are on the crystal's structure and ground state.", "In a crystal of molecules, the gap in r²SCAN+rVV10 was typically 35 to 45% narrower than by G₀W₀ in our tests."], "values": {"electron_mass_mₑ": 12, "electron_masses_by_direction_mₑ": {"at 3° from a": 8.1, "along b": 11, "at 3° from the normal to the ab plane": 23}, "electron_density_of_states_mass_mₑ": 10, "effective_density_of_conduction_states_at_300_K_per_cm3": 8.5e+20, "conduction_bottom_at": "zone-boundary point k = (1, 0, 0)", "distance_to_the_next_conduction_band_eV": 0.0, "hole_mass_mₑ": 9.2, "hole_masses_by_direction_mₑ": {"along c": 3.3, "along b": "over 50", "normal to the bc plane": "over 50"}, "hole_density_of_states_mass_mₑ": 13, "effective_density_of_valence_states_at_300_K_per_cm3": 1.2e+21, "valence_top_at": "Γ", "distance_to_the_next_valence_band_eV": 0.0}, "structure": {"cell": {"a": 11.768, "b": 9.195, "c": 11.289, "beta": 119.62}, "sites": [["C", "8f", 0.0443, 0.066, 0.151], ["C", "8f", 0.0628, 0.3461, 0.6711], ["C", "8f", 0.0733, 0.348, 0.8911], ["C", "8f", 0.0742, 0.2872, 0.2756], ["C", "8f", 0.1009, 0.0559, 0.3859], ["C", "8f", 0.1353, 0.3466, 0.8135], ["H", "8f", 0.0538, 0.1319, 0.0759], ["H", "8f", 0.0858, 0.0416, 0.6558], ["H", "8f", 0.0962, 0.3477, 0.206], ["H", "8f", 0.1303, 0.354, 1.0014], ["H", "8f", 0.1277, 0.3361, 0.3765], ["H", "8f", 0.1301, 0.0568, 0.8857], ["H", "8f", 0.1645, 0.1031, 0.4861], ["H", "8f", 0.2177, 0.3542, 0.6485], ["H", "8f", 0.2411, 0.3487, 0.8639], ["O", "8f", 0.1189, 0.3452, 0.5914], ["N", "8f", 0.1211, 0.1365, 0.2848]], "relaxed_in": "r²SCAN+rVV10", "starting_structure": "a measured one from the Crystallography Open Database"}, "ground_state": {"method": "r²SCAN+rVV10", "program": "dft", "energy_above_hull_meV_per_atom": 166, "magnetic_order": "none"}, "notes_on_the_results": {"notes": ["Holes, whose edge lies at Γ: 3.27 mₑ along c, 94 along b and 100 normal to the bc plane, with a harmonic mean of 9.18. Their density-of-states mass, with all bands and valleys, is 13.2 mₑ. At the edge's own wavevector, the next band lies 0.18 eV lower. Among the states within 0.1 eV of the edge, that vertical distance falls to zero.", "The remaining notes are on the crystal's structure and ground state.", "Its volume ends 7% smaller than in the measured structure from which it began. The calculation leaves out thermal and zero-point expansion."], "on_the_method": {"known_error": "We have no test on crystals of molecules or on bands as narrow as its electrons' and holes', whose masses depend strongly on the functional, and whose real carriers often hop as small polarons."}}, "run_times": {"this_property": ["r²SCAN+rVV10 single point with band energies, 6 runs (68 atoms, 18 k-points): from 7 s (bands at 2 k-points) to 79 s (bands at 320 k-points) on 16 vCPUs, summing to 3.6 min.", "BoltzTraP2, band interpolation and Boltzmann transport (68 atoms, 4 bands, 326 irreducible k-points): 3 s on 4 vCPUs (Intel Xeon).", "Together these used 58 vCPU-minutes."]}}